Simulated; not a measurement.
{"series": "Core levels of the products of the adsorption of SiMe3(NC4H8) on the metals, nitrides and oxides that meet in selective deposition", "what_changes": "the surface", "about": "These values are gathered from the members' own records, and the series may have further members that aren't given here. A pair of members is compared in the methods that have both. The methods disagree on it if two put it in opposite orders, each by more than any stated margin, and it's otherwise too close to tell if one is within that margin. Signs are counted likewise. A percentage is null where the mean size is within the margin. Agreement between methods doesn't show that they're right.", "quantities": [{"quantity": "shift from free SiMe3(NC4H8)'s Si bonded to N and 3 C, in eV", "methods_and_checks": ["Plane-wave PAW DFT in VASP 6.6.1, as the difference of total energies with and without a core hole, corrected on a surface for the hole's periodic images. Each functional takes the same structure, which r²SCAN+rVV10 in our DFT code relaxed, mostly from a learned potential's proposal. Each element's binding energies are tied to one measured line, so the functionals' agreement on their size shows little, and it's their changes between members that test them. The runs have a frozen core, and on our test molecules r²SCAN's 2p shifts of Al, Si, P and S were on average 6 to 7% larger than all-electron PySCF's, by up to 0.6 eV, and some metals' were off by as large a share or more. A small shift whose initial- and final-state parts nearly cancel can be off by a larger one. A member with unlike atoms of an element gives the sort that its note names. Unless the quantity names an element, that atom can be of another element from one member to the next, as the one that binds comes first. Outside metals each face has its own zero, its vacuum level, so a change of binding energy between faces includes that of their potentials, and spectra wouldn't show it as it stands. Members can differ in their site and coverage, and their own records have the known errors."], "members": [{"member": "TiN(111), with a full layer of O in the places of the next N, and H on one O in three", "note": "2p3/2 of Si in C7H18NSi (which has no bond to the surface), bonded to N and 3 C; counted from free SiMe3(NC4H8)'s Si bonded to N and 3 C; its own record has a doubt; its sort is unchecked against measurements. With a hole in every cell the work function is under 2 eV, so the species probably draws too many electrons.", "r²SCAN": 0.79, "RPBE": 0.5, "PBEsol": 0.64}, {"member": "amorphous SiO₂ with 4.1 OH per nm²", "note": "2p3/2 of Si in C7H18NSi (which has no bond to the surface), bonded to N and 3 C; counted from free SiMe3(NC4H8)'s Si bonded to N and 3 C; its sort is unchecked against measurements", "r²SCAN": 1.33, "HSE06": 1.36, "PBEsol": 1.28}], "agreement": {"margin": 0.1, "all methods": {"on_each_member's_sign": {"agree": 2, "disagree": 0}, "on_each_pair's_order": {"agree": 1, "disagree": 0}}, "PBEsol against r²SCAN": {"on_each_member's_sign": {"agree": 2, "disagree": 0}, "on_each_pair's_order": {"agree": 1, "disagree": 0}, "mean_difference": -0.1, "mean_absolute_difference_as_percent_of_the_mean_size": 9.4, "mean_absolute_difference_in_changes_between_members_as_percent_of_their_mean_size": 18.5}}}, {"quantity": "shift from free SiMe3(NC4H8)'s N bonded to 2 C and Si, in eV", "methods_and_checks": ["Plane-wave PAW DFT in VASP 6.6.1, as the difference of total energies with and without a core hole, corrected on a surface for the hole's periodic images. Each functional takes the same structure, which r²SCAN+rVV10 in our DFT code relaxed, mostly from a learned potential's proposal. Each element's binding energies are tied to one measured line, so the functionals' agreement on their size shows little, and it's their changes between members that test them. The runs have a frozen core, and on our test molecules r²SCAN's 2p shifts of Al, Si, P and S were on average 6 to 7% larger than all-electron PySCF's, by up to 0.6 eV, and some metals' were off by as large a share or more. A small shift whose initial- and final-state parts nearly cancel can be off by a larger one. A member with unlike atoms of an element gives the sort that its note names. Unless the quantity names an element, that atom can be of another element from one member to the next, as the one that binds comes first. Outside metals each face has its own zero, its vacuum level, so a change of binding energy between faces includes that of their potentials, and spectra wouldn't show it as it stands. Members can differ in their site and coverage, and their own records have the known errors."], "members": [{"member": "TiN(111), with a full layer of O in the places of the next N, and H on one O in three", "note": "1s of N in C7H18NSi (which has no bond to the surface), bonded to H, 2 C and Si; counted from free SiMe3(NC4H8)'s N bonded to 2 C and Si; its own record has a doubt; its sort is unchecked against measurements. With a hole in every cell the work function is under 2 eV, so the species probably draws too many electrons.", "r²SCAN": 2.04, "RPBE": 1.8, "PBEsol": 1.88}, {"member": "amorphous SiO₂ with 4.1 OH per nm²", "note": "1s of N in C7H18NSi (which has no bond to the surface), bonded to H, 2 C and Si; counted from free SiMe3(NC4H8)'s N bonded to 2 C and Si; its sort is unchecked against measurements", "r²SCAN": 2.42, "HSE06": 2.51, "PBEsol": 2.32}], "agreement": {"margin": 0.1, "all methods": {"on_each_member's_sign": {"agree": 2, "disagree": 0}, "on_each_pair's_order": {"agree": 1, "disagree": 0}}, "PBEsol against r²SCAN": {"on_each_member's_sign": {"agree": 2, "disagree": 0}, "on_each_pair's_order": {"agree": 1, "disagree": 0}, "mean_difference": -0.13, "mean_absolute_difference_as_percent_of_the_mean_size": 5.8, "mean_absolute_difference_in_changes_between_members_as_percent_of_their_mean_size": 15.8}}}, {"quantity": "shift from free SiMe3(NC4H8)'s C bonded to 2 H, N and C, in eV", "methods_and_checks": ["Plane-wave PAW DFT in VASP 6.6.1, as the difference of total energies with and without a core hole, corrected on a surface for the hole's periodic images. Each functional takes the same structure, which r²SCAN+rVV10 in our DFT code relaxed, mostly from a learned potential's proposal. Each element's binding energies are tied to one measured line, so the functionals' agreement on their size shows little, and it's their changes between members that test them. The runs have a frozen core, and on our test molecules r²SCAN's 2p shifts of Al, Si, P and S were on average 6 to 7% larger than all-electron PySCF's, by up to 0.6 eV, and some metals' were off by as large a share or more. A small shift whose initial- and final-state parts nearly cancel can be off by a larger one. A member with unlike atoms of an element gives the sort that its note names. Unless the quantity names an element, that atom can be of another element from one member to the next, as the one that binds comes first. Outside metals each face has its own zero, its vacuum level, so a change of binding energy between faces includes that of their potentials, and spectra wouldn't show it as it stands. Members can differ in their site and coverage, and their own records have the known errors."], "members": [{"member": "TiN(111), with a full layer of O in the places of the next N, and H on one O in three", "note": "1s of C in C7H18NSi (which has no bond to the surface), bonded to 2 H, N and C; counted from free SiMe3(NC4H8)'s C bonded to 2 H, N and C; its own record has a doubt; its sort is unchecked against measurements. With a hole in every cell the work function is under 2 eV, so the species probably draws too many electrons.", "r²SCAN": 0.08, "RPBE": -0.16, "PBEsol": -0.03}, {"member": "amorphous SiO₂ with 4.1 OH per nm²", "note": "1s of C in C7H18NSi (which has no bond to the surface), bonded to 2 H, N and C; counted from free SiMe3(NC4H8)'s C bonded to 2 H, N and C; its sort is unchecked against measurements", "r²SCAN": 0.7, "HSE06": 0.73, "PBEsol": 0.63}], "agreement": {"margin": 0.1, "all methods": {"on_each_member's_sign": {"agree": 1, "disagree": 0, "too_close_to_tell": 1}, "on_each_pair's_order": {"agree": 1, "disagree": 0}}, "PBEsol against r²SCAN": {"on_each_member's_sign": {"agree": 1, "disagree": 0, "too_close_to_tell": 1}, "on_each_pair's_order": {"agree": 1, "disagree": 0}, "mean_difference": -0.09, "mean_absolute_difference_as_percent_of_the_mean_size": 23.1, "mean_absolute_difference_in_changes_between_members_as_percent_of_their_mean_size": 6.5}}}, {"quantity": "shift from free SiMe3(NC4H8)'s C bonded to 3 H and Si, in eV", "methods_and_checks": ["Plane-wave PAW DFT in VASP 6.6.1, as the difference of total energies with and without a core hole, corrected on a surface for the hole's periodic images. Each functional takes the same structure, which r²SCAN+rVV10 in our DFT code relaxed, mostly from a learned potential's proposal. Each element's binding energies are tied to one measured line, so the functionals' agreement on their size shows little, and it's their changes between members that test them. The runs have a frozen core, and on our test molecules r²SCAN's 2p shifts of Al, Si, P and S were on average 6 to 7% larger than all-electron PySCF's, by up to 0.6 eV, and some metals' were off by as large a share or more. A small shift whose initial- and final-state parts nearly cancel can be off by a larger one. A member with unlike atoms of an element gives the sort that its note names. Unless the quantity names an element, that atom can be of another element from one member to the next, as the one that binds comes first. Outside metals each face has its own zero, its vacuum level, so a change of binding energy between faces includes that of their potentials, and spectra wouldn't show it as it stands. Members can differ in their site and coverage, and their own records have the known errors."], "members": [{"member": "TiN(111), with a full layer of O in the places of the next N, and H on one O in three", "note": "1s of C in C7H18NSi (which has no bond to the surface), bonded to 3 H and Si; the mean of 2 at -0.24 and 1 at 0.19 in r²SCAN; counted from free SiMe3(NC4H8)'s C bonded to 3 H and Si; its own record has a doubt; its sort is unchecked against measurements. With a hole in every cell the work function is under 2 eV, so the species probably draws too many electrons.", "r²SCAN": -0.1, "RPBE": -0.39, "PBEsol": -0.2}, {"member": "amorphous SiO₂ with 4.1 OH per nm²", "note": "1s of C in C7H18NSi (which has no bond to the surface), bonded to 3 H and Si; counted from free SiMe3(NC4H8)'s C bonded to 3 H and Si; its sort is unchecked against measurements", "r²SCAN": 0.85, "HSE06": 0.88, "PBEsol": 0.8}], "agreement": {"margin": 0.1, "all methods": {"on_each_member's_sign": {"agree": 1, "disagree": 0, "too_close_to_tell": 1}, "on_each_pair's_order": {"agree": 1, "disagree": 0}}, "PBEsol against r²SCAN": {"on_each_member's_sign": {"agree": 1, "disagree": 0, "too_close_to_tell": 1}, "on_each_pair's_order": {"agree": 1, "disagree": 0}, "mean_difference": -0.075, "mean_absolute_difference_as_percent_of_the_mean_size": 15.8, "mean_absolute_difference_in_changes_between_members_as_percent_of_their_mean_size": 5.3}}}, {"quantity": "shift from free SiMe3(NC4H8)'s C bonded to 2 H and 2 C, in eV", "methods_and_checks": ["Plane-wave PAW DFT in VASP 6.6.1, as the difference of total energies with and without a core hole, corrected on a surface for the hole's periodic images. Each functional takes the same structure, which r²SCAN+rVV10 in our DFT code relaxed, mostly from a learned potential's proposal. Each element's binding energies are tied to one measured line, so the functionals' agreement on their size shows little, and it's their changes between members that test them. The runs have a frozen core, and on our test molecules r²SCAN's 2p shifts of Al, Si, P and S were on average 6 to 7% larger than all-electron PySCF's, by up to 0.6 eV, and some metals' were off by as large a share or more. A small shift whose initial- and final-state parts nearly cancel can be off by a larger one. A member with unlike atoms of an element gives the sort that its note names. Unless the quantity names an element, that atom can be of another element from one member to the next, as the one that binds comes first. Outside metals each face has its own zero, its vacuum level, so a change of binding energy between faces includes that of their potentials, and spectra wouldn't show it as it stands. Members can differ in their site and coverage, and their own records have the known errors."], "members": [{"member": "TiN(111), with a full layer of O in the places of the next N, and H on one O in three", "note": "1s of C in C7H18NSi (which has no bond to the surface), bonded to 2 H and 2 C; counted from free SiMe3(NC4H8)'s C bonded to 2 H and 2 C; its own record has a doubt; its sort is unchecked against measurements. With a hole in every cell the work function is under 2 eV, so the species probably draws too many electrons.", "r²SCAN": -0.29, "RPBE": -0.55, "PBEsol": -0.41}, {"member": "amorphous SiO₂ with 4.1 OH per nm²", "note": "1s of C in C7H18NSi (which has no bond to the surface), bonded to 2 H and 2 C; counted from free SiMe3(NC4H8)'s C bonded to 2 H and 2 C; its sort is unchecked against measurements", "r²SCAN": 0.19, "HSE06": 0.2, "PBEsol": 0.1}], "agreement": {"margin": 0.1, "all methods": {"on_each_member's_sign": {"agree": 1, "disagree": 0, "too_close_to_tell": 1}, "on_each_pair's_order": {"agree": 1, "disagree": 0}}, "PBEsol against r²SCAN": {"on_each_member's_sign": {"agree": 1, "disagree": 0, "too_close_to_tell": 1}, "on_each_pair's_order": {"agree": 1, "disagree": 0}, "mean_difference": -0.105, "mean_absolute_difference_as_percent_of_the_mean_size": 43.8, "mean_absolute_difference_in_changes_between_members_as_percent_of_their_mean_size": 6.2}}}]}